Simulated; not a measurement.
{"material": "amorphous Zr₀.₈Si₀.₂O₂ on GaN", "family": "amorphous insulators on GaN and silicon carbide", "design": {"channel": "GaN", "host": "Zr", "guest": "Si", "share": 0.2, "nitrogen": 0}, "what": "band alignment of amorphous Zr₀.₈Si₀.₂O₂ on GaN(0001)", "method": "The line-up is the mean of 10 stacks in r²SCAN, and the insulator's edges are the median of 6 vibrating cells in dielectric-dependent PBE0. All were quenched with the learned potential PET-MAD. The channel's edges are HSE06's, with spin–orbit coupling. The code is our DFT code, but for the channel's lattice and spin–orbit shift and the permittivity, which are VASP's. The interfaces are abrupt, with no interlayer. A stack has a gap if r²SCAN gives it over 0.3 eV at its one k-point. The others are averaged in, and the barriers are unsound if they are the majority. The optical permittivity is from r²SCAN in VASP.", "check_against_measurements": {"summary": "Barriers for holes were compared with 18 photoemission values from three groups, mostly of simple oxides on GaN. A change of insulator within one group's values was 0.63 eV off, against 1.03 eV for predicting no change, but among the metal oxides alone it was hardly better than predicting no change. Barriers for electrons failed the same check (1.6 eV off, no better than no change), and oxynitrides, the interface's own dipole and the other properties are unchecked.", "properties": {"barrier for holes": {"bar": "missed, with an error in a change of 0.63 eV, where 0.5 was allowed and predicting no change gives 1.03", "least_change_taken_as_resolved": "0.65 eV"}}, "failed": {"barrier for electrons": "an error in a change of 1.63 eV, against a bar of 0.50 and 1.60 for predicting no change"}}, "known_limit": "Against 12 measured cases on GaN and SiC, ten of this method's conduction edges were within about 0.8 eV, as often high as low. MgO's was about 3 eV too low, and that of an oxide of Al and Ti 1.5 eV too high. So a change in the barrier for electrons between insulators was no better than predicting none.", "caveats": ["By our own rule, a cell is partly crystallised if its cations' strongest Bragg peak is over half a perfect crystal's. Glassy ones have 0.15 to 0.4 of it, and some lie between.", "The hybrid's gaps of these glasses can miss those of real films by about 2 eV either way. Silica's is 9.9 eV against a measured 8.9 (Afanas'ev and Stesmans, 2000), and MgO's barriers on GaN are 2.3 eV for holes and 0.1 for electrons, against a measured 1.2 and 2.8 (Supardan and colleagues, 2019)."], "against_photoemission": "This very pair wasn't compared. In the check's ZrO₂ on GaN, the insulator's conduction edge over the channel's valence edge is 0.32 eV below one group's measured value, and the barrier for holes is 0.75 eV above one group's measured value. This design may miss by another amount.", "percent_of_stacks_with_a_gap": 100.0, "channel_gap_ev": 3.154, "values": {"electron_barrier_ev": 1.772, "hole_barrier_ev": 1.176, "insulator_gap_ev": 6.102, "density_g_cm3": 4.483, "optical_permittivity": 3.846}, "standard_errors_of_sampling": {"electron_barrier_ev": 0.085, "hole_barrier_ev": 0.067, "insulator_gap_ev": 0.053, "density_g_cm3": 0.054, "optical_permittivity": 0.056}, "partly_crystallised_but_counted_with_the_rest": {"stacks": "0 of 10", "cells_of_the_glass": "0 of 6"}, "definitions": "The barrier for holes is the channel's valence edge less the insulator's, and that for electrons is the insulator's conduction edge less the channel's. By our own rule, the glass's valence edge passes over one filled level for every 20 anions, which in oxides usually puts it 0.2 to 0.7 eV under the highest, and with nitrogen can put it further. Its conduction edge passes over up to as many empty levels that are spread over fewer than ten atoms.", "run_times": ["r²SCAN and HSE06 on the channel's crystal in our DFT code (4 atoms): 11 s on 16 vCPUs (Intel Xeon).", "melt, quench and vibrations of the glass with PET-MAD, 6 runs (105 atoms): 1,976 to 2,163 s each on 4 vCPUs (AMD EPYC).", "r²SCAN relaxation of the glass in our DFT code, 6 runs (105 atoms): 172 to 545 s each on 16 vCPUs (AMD EPYC, Intel Xeon).", "levels of the glass in our DFT code, once with HSE06 and twice with dielectric-dependent PBE0, 6 runs (105 atoms): 219 to 463 s each on 16 vCPUs (AMD EPYC, Intel Xeon).", "melt and quench of the insulator on the channel with PET-MAD, 10 runs (282 atoms): 1,074 to 4,193 s each on 16 vCPUs (AMD EPYC, Intel Xeon).", "r²SCAN relaxation of the stack in our DFT code, 10 runs (372 atoms): 355 to 721 s each on 16 vCPUs (AMD EPYC, Intel Xeon)."]}